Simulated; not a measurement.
{"material": "amorphous Ge₂₂Te₇₈", "nominal_atomic_percent": {"Ge": 22.0, "Te": 78.0}, "how_its_cells_were_made": "A learned potential (a NEP) cooled 6 melts of about 100 atoms (starting temperature 1200 K) at 0.7 K/ps, under 0.3 GPa, and another, PET-MAD, annealed them. VASP, in r²SCAN+rVV10 without spin, then relaxed each glass's atoms and volume at 0 K. The melts were cooled under a load, which was chosen to bring six trial glasses near their measured densities. So fast a quench leaves more disorder than a real glass has, and the composition may really crystallise or unmix.", "cell": "Number 3 of 6. One cell's values scatter about the glass's.", "atoms_in_the_cell": {"Ge": 22, "Te": 78}, "structure": {"method": "A learned potential's quench, last relaxed in r²SCAN+rVV10 by our DFT code.", "cubic_cell_side_angstrom": 15.214, "positions_angstrom": {"Ge": [[9.39, 9.77, 12.24], [2.83, 9.9, 7.51], [15.01, 4.52, 6.28], [11.72, 5.48, 6.76], [3.52, 3.01, 8.1], [2.34, 12.4, 11.53], [3.66, 9.16, 3.88], [2.17, 5.41, 10.82], [1.37, 4.36, 2.47], [12.58, 9.27, 10.2], [5.97, 7.9, 7.43], [10.11, 0.18, 7.14], [13.35, 13.91, 6.0], [4.62, 12.53, 2.31], [2.7, 13.05, 13.93], [1.79, 6.27, 14.36], [13.78, 5.8, 12.27], [6.21, 2.46, 1.38], [13.04, 3.53, 3.16], [1.19, 11.63, 4.59], [0.29, 9.07, 12.18], [5.24, 4.14, 13.54]], "Te": [[10.15, 11.72, 4.25], [9.76, 0.1, 13.13], [10.34, 11.04, 10.19], [13.9, 6.88, 6.37], [6.55, 5.9, 3.27], [5.23, 3.35, 3.64], [7.5, 8.98, 2.39], [12.2, 13.15, 0.66], [4.96, 15.05, 3.28], [9.44, 3.25, 4.51], [8.13, 2.56, 9.78], [7.46, 11.96, 3.4], [8.67, 11.7, 13.91], [4.53, 9.04, 9.36], [15.04, 0.5, 6.88], [14.25, 1.3, 2.61], [1.73, 0.96, 12.18], [4.88, 9.44, 1.53], [10.54, 9.04, 3.81], [13.25, 4.06, 10.16], [4.11, 13.03, 9.7], [8.89, 13.07, 7.45], [1.74, 11.05, 0.15], [11.43, 13.05, 13.13], [7.36, 8.18, 12.09], [3.97, 3.05, 10.67], [9.46, 5.92, 5.58], [7.78, 3.34, 13.06], [1.34, 2.08, 1.2], [2.06, 0.16, 5.21], [11.96, 0.57, 8.89], [12.73, 3.13, 5.87], [1.09, 9.17, 3.52], [6.3, 11.35, 9.86], [7.22, 4.73, 0.41], [11.4, 8.26, 13.02], [8.16, 1.93, 7.04], [10.68, 4.06, 2.14], [6.16, 0.62, 10.2], [1.99, 4.08, 4.97], [12.7, 12.91, 8.37], [14.31, 5.61, 2.34], [9.9, 8.22, 7.73], [9.58, 5.98, 12.94], [3.14, 5.87, 1.32], [6.04, 10.6, 13.88], [1.96, 12.95, 2.21], [11.02, 8.9, 1.0], [13.6, 10.2, 7.65], [11.28, 15.07, 4.82], [7.79, 9.5, 6.51], [4.41, 1.84, 14.82], [4.32, 11.04, 5.61], [6.74, 5.8, 8.84], [0.77, 14.74, 14.39], [2.79, 9.83, 12.29], [15.04, 7.95, 14.55], [8.19, 13.74, 10.1], [3.69, 6.97, 12.76], [13.95, 11.06, 11.74], [13.79, 12.22, 4.12], [0.94, 3.65, 8.52], [0.84, 11.4, 8.27], [0.85, 14.3, 10.39], [5.25, 13.24, 14.95], [8.04, 0.59, 1.85], [15.14, 7.36, 10.26], [11.76, 4.17, 13.84], [10.18, 1.61, 0.44], [11.02, 5.51, 9.3], [4.29, 6.99, 5.37], [6.82, 14.15, 5.25], [13.2, 10.6, 0.81], [3.93, 0.54, 7.2], [0.78, 4.23, 12.99], [2.08, 7.43, 7.09], [5.61, 4.16, 6.95], [11.65, 2.16, 11.89]]}}, "density": {"method": "The volume that VASP's r²SCAN+rVV10 gave after the learned potential's quench.", "known_error": "It was about 4% under the measured density in 32 chalcogenide glasses and films.", "g_per_cm3": 5.45}, "thermal_conductivity": {"method": "Calculated by the harmonic theory of Allen and Feldman, in r²SCAN+rVV10 without spin, by our plane-wave PAW DFT code. That relaxed the cell's atoms again at its volume, to 0.003 eV/Å, and found its force constants by perturbation theory, at 300 eV and Γ. They were interpolated to 4×4×4 wavevectors. The long-ranged forces of the Born charges are left out in this cell, where the filled and empty levels at that k-point, which may be a defect's, lie within 0.5 eV, and the levels there are smeared by 0.05 eV. A mode's diffusivity sums its couplings to the others by the heat flux, and we gave that sum's delta function a Gaussian's standard deviation of 0.27 meV, which is four spacings of the lower half of the modes. The modes have Bose–Einstein statistics, and the structure is frozen at every temperature. Anharmonicity, the long free paths of sound waves, any electrons' heat and a film's interfaces are left out.", "known_error": "It usually reads low, and it failed its check on changes. For about 35 chalcogenide glasses and films at room temperature, it gave a median of about 0.75 of the measured value, and 0.6 to 1.15 for eight in ten. Most bulk selenides read about 0.7, as did Ge₂Sb₂Te₅, the best-measured film, while one laboratory's films and two Te-rich glasses mostly read high. It followed the changes among bulk Ge–Ga–Se glasses, but among like tellurides it did worse than assuming none. Other temperatures are unchecked, and many such glasses soften or crystallise below 600 K.", "at_300_k_w_per_m_k": 0.137, "along_x_y_and_z_at_300_k_w_per_m_k": [0.134, 0.139, 0.138], "by_temperature_w_per_m_k": {"100 K": 0.13, "150 K": 0.134, "200 K": 0.136, "250 K": 0.137, "300 K": 0.137, "400 K": 0.137, "500 K": 0.138, "600 K": 0.138}}, "run_times": ["r²SCAN+rVV10 relaxation, perturbation theory and Allen–Feldman sums in our DFT code (100 atoms): 3,101 s on 16 vCPUs (AMD EPYC)."]}